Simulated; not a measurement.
{"formula": "Tl4YAc3Te8", "space_group": "R-3m", "property": "Bader charges", "method": {"name": "r²SCAN+rVV10, with Bader's analysis of the density", "program": "our DFT code", "known_error": "In our tests on over 100 crystals, our DFT code's and VASP's mean charges of an element differed by 0.01 e in the median, and by about 0.3 e at most, in perchlorates, where our DFT code's match a calculation with all the electrons."}, "notes": ["A Bader charge is not an oxidation state: in a salt it's usually smaller, and in an alloy it also counts how the atoms share the space.", "Our own script averages the atoms' charges, and gives any maximum of the density on a bond between two like atoms of a non-metal or metalloid to those atoms.", "The values leave out spin–orbit coupling.", "The remaining notes are on the crystal's structure and ground state.", "Without spin–orbit coupling, a narrow gap in r²SCAN+rVV10 of a compound of Sb, Te, Hg or Tl can be too wide as well as too narrow."], "values": {"mean_charges_e": {"Tl": 0.49, "Y": 1.88, "Ac": 1.89, "Te": -1.19}, "mean_basin_volumes_Å3": {"Tl": 33.3, "Y": 17.4, "Ac": 27.5, "Te": 47.6}}, "structure": {"cell": {"a": 9.383, "c": 24.142}, "sites": [["Tl", "3a", 0, 0, 0], ["Tl", "9e", 0.5, 0, 0], ["Y", "3b", 0, 0, 0.5], ["Ac", "9d", 0.5, 0, 0.5], ["Te", "6c", 0, 0, 0.2451], ["Te", "18h", 0.1582, 0.8418, 0.5751]], "relaxed_in": "r²SCAN+rVV10", "starting_structure": "a calculated one from the Alexandria database"}, "ground_state": {"method": "r²SCAN+rVV10", "program": "our DFT code", "energy_above_hull_meV_per_atom": 30, "magnetic_order": "none"}, "run_times": {"this_property": ["Our DFT code, r²SCAN+rVV10 single point with Bader charges (16 atoms, 4×4×4 k-mesh): 86 s on 4 vCPUs (Intel Xeon)."]}}